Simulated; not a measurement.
{"formula": "C2H7BaO8P", "space_group": "P2_1/c", "property": "orbital make-up of the electronic states", "method": {"name": "r²SCAN+rVV10, with Löwdin's projections of the states", "program": "our DFT code", "known_error": "In our tests on 61 crystals, our DFT code and VASP agreed within 0.05 eV on a centre and 1 point on a share nine times in ten, but another choice of orbitals often changes a share by 10 to 60% of itself, and typically moves a centre by 0.1 eV, or by 0.3 for an early metal's d and 0.7 for a metal's p."}, "notes": ["Our DFT code projects the states on free atoms' orbitals, made orthogonal by Löwdin's method, and our own script averages over energy, so counts and shares are approximate.", "A shell's centre is the mean energy of the middle 80% of its filled states, over all its element's atoms, and its marks are the means around their 10% and 90% points. Its count includes its share of the bonds, so a formally empty shell has one too.", "What a shell has below the lowest energy that is counted, as in the 2s bands of N, O and F, is left out, so its count can be short.", "Energies are from the valence-band top, and states are counted down to −12 eV, or −17 for Ba 5p. A shell may have gaps between its marks, so its centre is a mean and needn't be a level. Weight in a distant band can pull a mark far out, and the centre too.", "The shares of the highest filled and the lowest empty state are means over any states that are degenerate with them. Those within 0.3 eV can differ, since a flatter band nearby can outweigh that state.", "The rest of the states lies in shells that aren't named, such as most elements' outer s, or in no orbital, as between the atoms. Most metals' empty p shells aren't projected on, so their neighbours' counts and shares take in part of that weight.", "The empty d shell of Ba is projected on for the shares, and not for the counts.", "The d shell of Ba is wide enough to take in part of the neighbours' states, so its weight in the filled states can be too high.", "These states are calculated without spin–orbit coupling, which would split Ba 5p.", "The remaining notes are on the crystal's structure and ground state.", "The gap in r²SCAN+rVV10 is typically 20 to 30% too narrow, by our tests."], "values": {"filled_shells": {"Ba 5p": {"electrons_per_atom": 6.0, "centre_eV": -9.95, "lower_mark_eV": -10.2, "upper_mark_eV": -7.8}, "H 1s": {"electrons_per_atom": 0.4, "centre_eV": -6.49, "lower_mark_eV": -8.2, "upper_mark_eV": -2.7}, "C 2p": {"electrons_per_atom": 2.2, "centre_eV": -5.13, "lower_mark_eV": -7.8, "upper_mark_eV": -0.8}, "P 3p": {"electrons_per_atom": 1.3, "centre_eV": -4.95, "lower_mark_eV": -7.9, "upper_mark_eV": -1.9}, "O 2p": {"electrons_per_atom": 4.9, "centre_eV": -3.1, "lower_mark_eV": -7.3, "upper_mark_eV": -0.6}}, "shares_within_0.3_eV_of_the_valence_band_top_percent": {"O 2p": 72, "C 2p": 18, "H 1s": 2, "P 3p": 1, "Ba 5d": 1, "the rest": 6}, "shares_within_0.3_eV_of_the_conduction_band_bottom_percent": {"C 2p": 44, "O 2p": 30, "H 1s": 7, "Ba 5d": 7, "P 3p": 2, "the rest": 11}, "shares_of_the_highest_filled_state_percent": {"O 2p": 72, "C 2p": 18, "P 3p": 2, "H 1s": 1, "Ba 5d": 1, "the rest": 6}, "shares_of_the_lowest_empty_state_percent": {"C 2p": 41, "O 2p": 27, "H 1s": 11, "Ba 5d": 6, "P 3p": 1, "the rest": 13}}, "structure": {"cell": {"a": 6.18, "b": 11.793, "c": 12.17, "beta": 119.32}, "sites": [["Ba", "4e", 0.1377, 0.0775, 0.1914], ["H", "4e", 0.058, 0.6568, 0.7805], ["H", "4e", 0.2523, 0.5765, 0.1697], ["H", "4e", 0.2419, 0.1331, 0.5119], ["H", "4e", 0.3601, 0.6386, 0.5959], ["H", "4e", 0.3413, 0.6383, 0.2939], ["H", "4e", 0.4349, 0.0486, 0.8129], ["H", "4e", 0.4807, 0.1897, 0.7166], ["C", "4e", 0.204, 0.2007, 0.9331], ["C", "4e", 0.3557, 0.2101, 0.5324], ["P", "4e", 0.3604, 0.6749, 0.9763], ["O", "4e", 0.1298, 0.2304, 0.82], ["O", "4e", 0.1654, 0.1061, 0.9667], ["O", "4e", 0.1911, 0.6067, 0.8512], ["O", "4e", 0.2394, 0.573, 0.247], ["O", "4e", 0.2345, 0.7128, 0.4684], ["O", "4e", 0.4228, 0.2466, 0.1537], ["O", "4e", 0.4258, 0.5959, 0.6767], ["O", "4e", 0.426, 0.6008, 0.0887]], "relaxed_in": "r²SCAN+rVV10", "starting_structure": "a measured one from the Crystallography Open Database"}, "ground_state": {"method": "r²SCAN+rVV10", "program": "our DFT code", "energy_above_hull_meV_per_atom": 95, "magnetic_order": "none"}, "notes_on_the_results": {"notes": ["The highest energy at which Ba 5p holds most of the states is −9.84 eV, and the next band begins 0.75 eV above that."]}, "run_times": {"this_property": ["Our DFT code, r²SCAN+rVV10 single point with density of states, 2 runs (76 atoms, 36 k-points, 270-point k-mesh for the density of states): 4.9 to 7.2 min each on 16 vCPUs (AMD EPYC).", "Of these, the runs added for the analysis of the shells (methods run: r²SCAN+rVV10) used 1.9 vCPU-hours.", "Of these, the runs added for the analysis of the band edges (methods run: r²SCAN+rVV10) used 78 vCPU-minutes.", "A calculation may also rest on runs that weren't added for it."]}}